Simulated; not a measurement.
{"formula": "Sr3LaP3", "space_group": "P2_13", "property": "relaxed structure and formation energy", "method": {"name": "r²SCAN+rVV10", "program": "dft", "known_error": "On compounds with a large volume per atom in our tests, it missed measured formation enthalpies by 0.06 eV per atom and volumes by 1.7% on average. Its competing phases and elements may have used any of our builds. Put on one zero, their energies agreed within 0.13 meV per atom in nine of ten, but about one magnetic run in fifty ended in another state."}, "notes": ["A learned potential took the relaxation's first steps, and DFT finished it. No distortion of lower symmetry was looked for, except any that an order of spins or orbitals brings, so the crystal may be unstable against one.", "The hull is built from a list of measured and predicted phases of these elements, in the same method. Most of those were relaxed by a learned potential and then loosely by DFT, which in a few left the potential's cell as it was.", "A label such as Sr1 counts that element's sites, in the structure's order.", "The gap in r²SCAN+rVV10 is typically 20 to 30% too narrow, by our tests."], "structure": {"cell": {"a": 9.18}, "sites": [["Sr", "4a", 0.0658, 0.0658, 0.0658], ["Sr", "4a", 0.5692, 0.5692, 0.5692], ["Sr", "4a", 0.8138, 0.8138, 0.8138], ["La", "4a", 0.3126, 0.3126, 0.3126], ["P", "12b", 0.0079, 0.2505, 0.3783]], "relaxed_in": "r²SCAN+rVV10", "before_relaxation": {"source": "a guess, made by putting other elements into another crystal's structure, and relaxing or resizing it with learned potentials", "space_group": "P2_13", "cell": {"a": 9.204}, "sites": [["Sr", "4a", 0.0643, 0.0643, 0.0643], ["Sr", "4a", 0.5684, 0.5684, 0.5684], ["Sr", "4a", 0.8124, 0.8124, 0.8124], ["La", "4a", 0.311, 0.311, 0.311], ["P", "12b", 0.0083, 0.2504, 0.3795]]}}, "values": {"formation_energy_eV_per_atom": -1.457, "energy_above_hull_meV_per_atom": 7, "cohesive_energy_eV_per_atom": 4.41, "band_gap_eV": 1.5, "gap_is_direct": true, "least_direct_gap_eV": 1.5, "density_g_per_cm3": 4.25, "volume_Å3_per_atom": 27.63, "magnetic_order": "none", "dimensions_of_bonding": 3, "is_polar": false, "nearest_neighbours_Å": {"La–P": 2.92, "Sr–P": 3.02}, "neighbours": {"Sr1": "6 P (3 at 3.02 and 3 at 3.37 Å) [SrP₆ octahedron, uneven bonds, angles 78 to 108°]", "Sr2": "6 P (3 at 3.03 and 3 at 3.36 Å)", "Sr3": "6 P (3 at 3.07 and 3 at 3.32 Å) and 3 La at 3.62 Å [SrP₆ octahedron, angles 79 to 106°]", "La": "6 P (3 at 2.92 and 3 at 3.41 Å) and 3 Sr at 3.62 Å", "P": "2 La at 2.92 and 3.41 Å and 6 Sr at 3.02 to 3.37 Å"}, "shortest_distances_of_other_pairs_Å": {"Sr–Sr": 3.57}, "lowest_mixture_of_other_formulas": [{"formula": "Sr3P2", "space_group": "I-42d", "share_of_atoms": 0.714, "formation_energy_eV_per_atom": -1.271, "structure_is_from": "the Materials Project"}, {"formula": "LaP", "space_group": "Fm-3m", "share_of_atoms": 0.286, "formation_energy_eV_per_atom": -1.819, "structure_is_from": "the Materials Project"}], "energy_above_that_mixture_meV_per_atom": -29}, "notes_on_the_results": {"notes": ["Through their 6 P, Sr1 and Sr2 each share faces with 4 Sr and 1 La, edges with 3 Sr and 3 La, and corners with 12 Sr (Sr–P–Sr 131 to 161°) and 3 La. Through its 6 P, Sr3 shares faces with 2 Sr and 3 La, edges with 6 Sr, and corners with 12 Sr (Sr–P–Sr 132 to 137°) and 3 La. Through its 6 P, La shares faces with 5 Sr, edges with 6 Sr, and corners with 9 Sr and 6 La (La–P–La 135°).", "The formation energy is relative to fcc Sr (ferromagnetic in r²SCAN+rVV10, unlike the real metal; the moments lower that metal by about 8 meV per Sr atom), double hcp La and black P (measured enthalpies usually start from red P or else from white P, which lies higher).", "The crystal lies 7 meV per atom above another structure of this formula, one from our own calculations in space group R3c. That structure has a formation energy of −1.464 eV per atom and 27.9 Å³ per atom, and is listed with 14 atoms in its primitive cell. On its own mesh of k-points, that structure's gap is 1.3 eV in r²SCAN+rVV10.", "The relaxed crystal is itself among the listed phases, one built by analogy with a form of Sr₃LaAs₃.", "No moments survive from a start with parallel spins.", "The band gap is direct, at Γ."]}, "run_times": {"relaxation_and_ground_state": ["The learned potential PET-MAD, first guess at the structure, which DFT may not use (28 atoms): 10 s on 4 vCPUs (AMD EPYC).", "r²SCAN+rVV10 single point, 2 runs (28 atoms): 11 s (54 k-points) and 18 s (3×3×3 k-mesh, spin-polarised) on 16 vCPUs (AMD EPYC).", "r²SCAN+rVV10 relaxation (28 atoms, 3×3×3 k-mesh, 5 steps): 17 s on 16 vCPUs (AMD EPYC).", "r²SCAN+rVV10 single point with band energies, 2 runs (28 atoms, 3×3×3 k-mesh): 11 s (bands at 3 k-points) and 35 s (bands at 31 k-points) on 16 vCPUs (AMD EPYC).", "Together these used 25 vCPU-minutes."]}}